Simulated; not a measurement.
{"formula": "KF", "space_group": "Fm-3m", "property": "the elastic constants, and the bulk, shear and Young's moduli", "method": {"name": "small strains, starting from the crystal as relaxed in vdW-DF3-opt2", "program": "VASP 6.6.1", "run_in": "vdW-DF3-opt2", "as_run": ["VASP strained the relaxed crystal, in vdW-DF3-opt2."], "in_general": "The cell is strained slightly along each independent direction, its atoms are relaxed, and the elastic constants are read from the stresses, in the ground state's own method and magnetic order. The moduli are Hill's means for a dense polycrystal at 0 K. They say how a perfect crystal gives at first, and nothing of when it yields or breaks. Our DFT code, VASP or ABINIT gives the forces and stresses, and our own scripts fit the constants to them. Outside our DFT code they also relax the atoms, and they correct VASP's stress for its cutoff."}, "notes": ["VASP strained the relaxed crystal, in vdW-DF3-opt2."], "values": {"bulk_modulus_in_GPa": 34, "shear_modulus_in_GPa": 19, "Young's_modulus_in_GPa": 48}, "structure": {"cell": {"a": 5.311}, "sites": [["K", "4a", 0, 0, 0], ["F", "4b", 0.5, 0.5, 0.5]], "relaxed_in": "vdW-DF3-opt2", "starting_structure": "a measured one from the Crystallography Open Database"}, "notes_on_the_results": {"notes": ["Elastic constants in GPa (atoms relaxed under strains of about 1%): C₁₁ = 77.1, C₁₂ = 12.9, C₄₄ = 13.0.", "A polycrystal, by Hill's mean: bulk modulus 34.3 GPa, shear modulus 18.8 GPa, Young's modulus 47.7 GPa, Poisson's ratio 0.27."]}, "run_times": {"this_calculation": ["The learned potential PET-OMat, finite-difference Hessian to precondition DFT's relaxation, 2 runs (2 atoms): 1 s each on 4 vCPUs (AMD EPYC).", "VASP, vdW-DF3-opt2 relaxation in a fixed cell for the elastic constants, 2 runs (2 atoms, 8×8×8 k-mesh, 1 step): 16 to 18 s each on 16 vCPUs (AMD EPYC).", "Together these used 9.2 vCPU-minutes."]}}